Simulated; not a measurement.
{"formula": "Zr2(PO4)2(SO4)", "space_group": "Pc", "property": "relaxed structure and formation energy", "method": {"name": "r²SCAN", "program": "dft", "known_error": "On oxides and halides in our tests, it missed measured formation enthalpies by 0.07 eV per atom and volumes by 1% on average. Its competing phases and elements may have used any of our builds. Put on one zero, their energies agreed within 0.13 meV per atom in nine of ten, but about one magnetic run in fifty ended in another state."}, "notes": ["A learned potential took the relaxation's first steps, and DFT finished it. No distortion of lower symmetry was looked for, except any that an order of spins or orbitals brings, so the crystal may be unstable against one.", "The hull is built from a list of measured and predicted phases of these elements, in the same method. Most of those were relaxed by a learned potential and then loosely by DFT, which in a few left the potential's cell as it was.", "In our tests the cohesive energies of 22 transition metals missed by 0.4 eV per atom on average, and a compound carries its elements' errors in proportion.", "A label such as Zr1 counts that element's sites, in the structure's order.", "The relaxed crystal is itself among the listed phases, one from the Materials Project.", "The gap in r²SCAN is typically 20 to 30% too narrow, by our tests."], "values": {"formation_energy_eV_per_atom": -2.706, "energy_above_hull_meV_per_atom": 0, "cohesive_energy_eV_per_atom": 5.95, "band_gap_eV": 5.04, "gap_is_direct": false, "least_direct_gap_eV": 5.06, "density_g_per_cm3": 3.1, "volume_Å3_per_atom": 14.76, "magnetic_order": "none", "dimensions_of_bonding": 3, "is_polar": true, "nearest_neighbours_Å": {"S–O": 1.46, "P–O": 1.52, "Zr–O": 1.99}, "neighbours": {"Zr1, Zr2, Zr3 and Zr4": "6 O at 1.99 to 2.21 Å [ZrO₆ octahedron, uneven bonds, angles 84 to 97°]", "P1, P2, P3 and P4": "4 O at 1.52 to 1.54 Å", "S1 and S2": "4 O at 1.46 to 1.48 Å", "O1, O2, O4, O5, O7, O8, O9, O12, O13, O15, O16, O17, O19, O20, O21 and O24": "1 P at 1.52 to 1.54 Å and 1 Zr at 1.99 to 2.07 Å (P–O–Zr 145 to 177°)", "O3, O6, O10, O11, O14, O18, O22 and O23": "1 S at 1.46 to 1.48 Å and 1 Zr at 2.11 to 2.21 Å (S–O–Zr 143 to 175°)"}, "lowest_mixture_of_other_formulas": [{"formula": "Zr2O(PO4)2", "space_group": "Cmce", "share_of_atoms": 0.382, "formation_energy_eV_per_atom": -3.089, "structure_is_from": "the Materials Project"}, {"formula": "Zr(SO4)2", "space_group": "Pnma", "share_of_atoms": 0.324, "formation_energy_eV_per_atom": -2.044, "structure_is_from": "the Materials Project"}, {"formula": "ZrP2O7", "space_group": "P2_1/c", "share_of_atoms": 0.294, "formation_energy_eV_per_atom": -2.859, "structure_is_by_analogy": true}], "energy_above_that_mixture_meV_per_atom": -22}, "structure": {"cell": {"a": 8.948, "b": 9.01, "c": 15.267, "beta": 125.39}, "sites": [["Zr", "2a", 0, 0.2111, 0], ["Zr", "2a", 0.2374, 0.213, 0.743], ["Zr", "2a", 0.5019, 0.2822, 0.511], ["Zr", "2a", 0.7382, 0.2818, 0.2414], ["P", "2a", 0.1185, 0.1377, 0.4788], ["P", "2a", 0.3362, 0.3624, 0.9813], ["P", "2a", 0.6204, 0.3668, 0.7701], ["P", "2a", 0.8407, -0.0008, 0.1227], ["S", "2a", 0.4102, 0.1386, 0.2709], ["S", "2a", 0.9055, 0.499, 0.126], ["O", "2a", 0.016, 0.0879, 0.7028], ["O", "2a", 0.0637, 0.0266, 0.9536], ["O", "2a", 0.063, 0.3998, 0.6846], ["O", "2a", 0.1713, 0.345, 0.9866], ["O", "2a", 0.1714, 0.1746, 0.5909], ["O", "2a", 0.2444, 0.1745, 0.1653], ["O", "2a", 0.2837, 0.162, 0.4741], ["O", "2a", 0.3094, 0.2616, 0.8924], ["O", "2a", 0.3534, 0.4761, 0.457], ["O", "2a", 0.4007, 0.0146, 0.8018], ["O", "2a", 0.4302, 0.2442, 0.3504], ["O", "2a", 0.4545, 0.3381, 0.7718], ["O", "2a", 0.5112, 0.3169, 0.0891], ["O", "2a", 0.5731, 0.1475, 0.2691], ["O", "2a", 0.5778, 0.3225, 0.6608], ["O", "2a", 0.6783, 0.1074, 0.5598], ["O", "2a", 0.6758, 0.4698, 0.2919], ["O", "2a", 0.737, 0.4197, 0.5484], ["O", "2a", 0.78, 0.2692, 0.8558], ["O", "2a", 0.8054, 0.1084, 0.1856], ["O", "2a", 0.8638, 0.0834, 0.0443], ["O", "2a", 0.8904, 0.4238, 0.2064], ["O", "2a", 0.9411, 0.3912, 0.0686], ["O", "2a", 0.9596, 0.236, 0.3948]], "relaxed_in": "r²SCAN", "before_relaxation": {"source": "a calculated one from the Materials Project", "space_group": "Pc", "cell": {"a": 9.028, "b": 9.113, "c": 15.501, "beta": 125.55}, "sites": [["Zr", "2a", 0, 0.2092, 0], ["Zr", "2a", 0.2389, 0.2134, 0.7415], ["Zr", "2a", 0.5025, 0.2825, 0.5105], ["Zr", "2a", 0.7404, 0.2854, 0.2401], ["P", "2a", 0.1199, 0.1411, 0.4787], ["P", "2a", 0.336, 0.3605, 0.9789], ["P", "2a", 0.625, 0.3619, 0.7695], ["P", "2a", 0.84, 0, 0.1239], ["S", "2a", 0.4114, 0.1407, 0.2694], ["S", "2a", 0.9078, 0.4997, 0.1232], ["O", "2a", 0.017, 0.0869, 0.7025], ["O", "2a", 0.0613, 0.022, 0.9559], ["O", "2a", 0.0653, 0.3999, 0.6853], ["O", "2a", 0.1659, 0.3392, 0.9785], ["O", "2a", 0.1701, 0.1814, 0.589], ["O", "2a", 0.2481, 0.1805, 0.1645], ["O", "2a", 0.2875, 0.1592, 0.4762], ["O", "2a", 0.3186, 0.2606, 0.8926], ["O", "2a", 0.3532, 0.4776, 0.4558], ["O", "2a", 0.4014, 0.0152, 0.794], ["O", "2a", 0.4264, 0.2381, 0.3502], ["O", "2a", 0.4581, 0.3387, 0.771], ["O", "2a", 0.508, 0.3185, 0.0889], ["O", "2a", 0.5775, 0.1559, 0.2719], ["O", "2a", 0.5802, 0.3189, 0.6604], ["O", "2a", 0.6782, 0.1066, 0.5607], ["O", "2a", 0.6889, 0.4772, 0.2925], ["O", "2a", 0.7399, 0.4179, 0.5477], ["O", "2a", 0.7796, 0.2604, 0.8542], ["O", "2a", 0.8032, 0.106, 0.1869], ["O", "2a", 0.8614, 0.0879, 0.0464], ["O", "2a", 0.8929, 0.4182, 0.2007], ["O", "2a", 0.9448, 0.3986, 0.0638], ["O", "2a", 0.9654, 0.2399, 0.3929]]}}, "notes_on_the_results": {"notes": ["Through its 6 O, each Zr shares corners with 4 P and 2 S. Through its 4 O, each P shares corners with 4 Zr. Through its 4 O, each S shares corners with 4 Zr.", "The formation energy is relative to ω-Zr (lower in r²SCAN than its usual form), black P (measured enthalpies usually start from red P or else from white P, which lies higher), orthorhombic S₈ and O₂ molecules.", "Another structure of this formula, one from the Materials Project in space group Cc, is level with the crystal, and its volume is about 4% larger.", "No moments survive from a start with parallel spins.", "The band gap is indirect, from Γ to a point near k = (0.31, 0.17, −0.36). At their nearest, the two edges' k-points lie 0.25 Å⁻¹ apart. The least direct gap lies at a point near k = (0.13, 0.08, −0.19). Here k is in the reciprocal axes of the conventional cell."]}, "run_times": {"relaxation_and_ground_state": ["The learned potential PET-MAD, first guess at the structure, which DFT may not use (68 atoms): 46 s on 4 vCPUs (AMD EPYC).", "r²SCAN single point, 2 runs (68 atoms): 30 s (12 k-points, spin-polarised) and 47 s (36 k-points) on 16 vCPUs.", "r²SCAN relaxation (68 atoms, 12 k-points, 7 steps): 40 s on 16 vCPUs (AMD EPYC).", "r²SCAN single point with band energies, 2 runs (68 atoms, 12 k-points): 41 s (bands at 30 k-points) and 80 s (bands at 50 k-points) on 16 vCPUs (AMD EPYC).", "r²SCAN single point with band energies (68 atoms, 12 k-points, bands at 21 k-points): 5.8 min on 4 vCPUs (Intel Xeon Platinum 8259CL).", "Together these used 90 vCPU-minutes."]}}